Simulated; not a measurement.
{"formula": "CaH4As2O8", "space_group": "P-1", "property": "electric field gradients and quadrupole couplings", "method": {"name": "r²SCAN", "program": "dft", "known_error": "In our tests on 74 crystals, 83 quadrupole couplings of various elements lay typically 10% from the measured ones, and within 25% four times in five, though small ones can be far off."}, "notes": ["The gradients are for atoms at rest. Vzz is the tensor's principal value of largest size. A coupling is the size of eQVzz/h, for the isotope's tabulated quadrupole moment Q (Stone, IAEA, INDC(NDS)-0833, 2021). A site's number counts its element's sites in the structure's order.", "Our tests had no ²H. Where water or a CH₃, NH₃ or NH₄ group turns, a measured coupling is an average, and can be far smaller.", "The remaining notes are on the crystal's structure and ground state.", "The gap in r²SCAN is typically 20 to 30% too narrow, by our tests."], "caution": "Some of these results are doubtful; see the notes after them.", "values": {"sites": {"Ca": {"Vzz_1e21_V_per_m2": -2.56, "asymmetry": 0.43, "isotope": "43Ca", "quadrupole_coupling_size_MHz": 2.53, "highest_NQR_line_MHz": 0.532}, "H1": {"Vzz_1e21_V_per_m2": 0.54, "asymmetry": 0.72, "isotope": "2H", "quadrupole_coupling_size_MHz": 0.037, "highest_NQR_line_MHz": 0.035}, "H2": {"Vzz_1e21_V_per_m2": 0.51, "asymmetry": 0.95, "isotope": "2H", "quadrupole_coupling_size_MHz": 0.035, "highest_NQR_line_MHz": 0.035}, "H3": {"Vzz_1e21_V_per_m2": 3.65, "asymmetry": 0.1, "isotope": "2H", "quadrupole_coupling_size_MHz": 0.252, "highest_NQR_line_MHz": 0.195}, "H4": {"Vzz_1e21_V_per_m2": 2.81, "asymmetry": 0.11, "isotope": "2H", "quadrupole_coupling_size_MHz": 0.194, "highest_NQR_line_MHz": 0.151}, "H5": {"Vzz_1e21_V_per_m2": 2.71, "asymmetry": 0.15, "isotope": "2H", "quadrupole_coupling_size_MHz": 0.188, "highest_NQR_line_MHz": 0.148}, "As1": {"Vzz_1e21_V_per_m2": 8.78, "asymmetry": 0.6, "Vzz_axis": "towards a neighbouring O", "isotope": "75As", "quadrupole_coupling_size_MHz": 66.0, "highest_NQR_line_MHz": 35.0}, "As2": {"Vzz_1e21_V_per_m2": -10.7, "asymmetry": 0.63, "Vzz_axis": "at 26° to its shortest bond (to O)", "isotope": "75As", "quadrupole_coupling_size_MHz": 80.2, "highest_NQR_line_MHz": 42.7}, "O1": {"Vzz_1e21_V_per_m2": 13.8, "asymmetry": 0.12, "isotope": "17O", "quadrupole_coupling_size_MHz": 8.53, "highest_NQR_line_MHz": 2.55}, "O2": {"Vzz_1e21_V_per_m2": -14.2, "asymmetry": 0.77, "isotope": "17O", "quadrupole_coupling_size_MHz": 8.77, "highest_NQR_line_MHz": 2.41}, "O3": {"Vzz_1e21_V_per_m2": 13.1, "asymmetry": 0.65, "isotope": "17O", "quadrupole_coupling_size_MHz": 8.09, "highest_NQR_line_MHz": 2.27}, "O4": {"Vzz_1e21_V_per_m2": 13.5, "asymmetry": 0.14, "isotope": "17O", "quadrupole_coupling_size_MHz": 8.33, "highest_NQR_line_MHz": 2.49}, "O5": {"Vzz_1e21_V_per_m2": -12.5, "asymmetry": 0.91, "isotope": "17O", "quadrupole_coupling_size_MHz": 7.76, "highest_NQR_line_MHz": 2.08}, "O6": {"Vzz_1e21_V_per_m2": -12.6, "asymmetry": 0.92, "isotope": "17O", "quadrupole_coupling_size_MHz": 7.8, "highest_NQR_line_MHz": 2.09}, "O7": {"Vzz_1e21_V_per_m2": 12.6, "asymmetry": 0.58, "isotope": "17O", "quadrupole_coupling_size_MHz": 7.79, "highest_NQR_line_MHz": 2.21}, "O8": {"Vzz_1e21_V_per_m2": 13.8, "asymmetry": 0.06, "isotope": "17O", "quadrupole_coupling_size_MHz": 8.56, "highest_NQR_line_MHz": 2.57}}}, "structure": {"cell": {"a": 5.724, "b": 7.681, "c": 8.545, "alpha": 110.28, "beta": 109.77, "gamma": 92.68}, "sites": [["Ca", "2i", 0.1866, 0.8116, 0.4163], ["H", "1a", 0, 0, 0], ["H", "1h", 0.5, 0.5, 0.5], ["H", "2i", 0.1401, 0.6056, 0.7614], ["H", "2i", 0.2243, 0.4841, 0.0085], ["H", "2i", 0.4227, 0.1766, 0.0691], ["As", "2i", 0.1704, 0.2326, 0.3135], ["As", "2i", 0.4851, 0.239, 0.8427], ["O", "2i", 0.0251, 0.0924, 0.3759], ["O", "2i", 0.0327, 0.4331, 0.3284], ["O", "2i", 0.1607, 0.1361, 0.1012], ["O", "2i", 0.2201, 0.3248, 0.8131], ["O", "2i", 0.2616, 0.5987, 0.1206], ["O", "2i", 0.4237, 0.7908, 0.9539], ["O", "2i", 0.4714, 0.3325, 0.4564], ["O", "2i", 0.497, 0.9405, 0.3267]], "relaxed_in": "r²SCAN", "starting_structure": "a measured one from the Crystallography Open Database"}, "ground_state": {"method": "r²SCAN", "program": "dft", "energy_above_hull_meV_per_atom": 23, "magnetic_order": "none"}, "notes_on_the_results": {"notes": ["By Löwdin's projections, As1's p orbital along the axis of Vzz holds 0.65 electrons, and the two across it 0.65 each on average; As2's p orbital along the axis of Vzz holds 0.66 electrons, and the two across it 0.66 each on average. These counts move charge from anions to cations, so they compare only between sites with like neighbours, and to about 0.03 electron. In our tests an imbalance of under 0.2 electron followed the gradient poorly.", "Where the asymmetry is near 1, Vzz's sign and axis say little."]}, "run_times": {"this_property": ["r²SCAN single point with electric field gradients (30 atoms, 140 k-points): 13 s on 16 vCPUs (AMD EPYC).", "r²SCAN single point (30 atoms, 140 k-points): 22 s on 16 vCPUs (AMD EPYC).", "Together these used 9.3 vCPU-minutes."]}}